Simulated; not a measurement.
{"series": "A molecule breaks one of a surface atom's bonds (the etchant: HCl; the proton's relay: none; the surface: α-quartz SiO₂(0001) with 9.7 geminal silanols per nm²; the site: 1; the atom's end groups at first: F₂; the kind of bond: one to the solid; the earlier steps' gas: HF)", "what_changes": "the number of earlier steps on that atom", "about": "These values are gathered from the members' own records, and the series may have further members that aren't given here. A pair of members is compared in the methods that have both. The methods disagree on it if two put it in opposite orders, each by more than any stated margin, and it's otherwise too close to tell if one is within that margin. Signs are counted likewise. A percentage is null where the mean size is within the margin. Agreement between methods doesn't show that they're right.", "quantities": [{"quantity": "the adsorption energy, in eV", "methods_and_checks": ["Plane-wave PAW DFT on slabs in the DFT code, with no zero-point terms. A learned potential proposed the structures, r²SCAN+rVV10 converged them, and any other method is a single point on those. Where 17 saddles from the same search were set against experiments, mostly for small molecules on silicon and metals, r²SCAN+rVV10's energy from the gas was off by 0.38 eV on average (70% of their mean size), and too low in 16. Against seven measured activation energies of eliminations from silanes, halodisilanes and germanes in the gas, r²SCAN+rVV10 with zero-point terms was off by 0.18 eV on average (8%), and missed our mark on the changes between like reactions (0.28 eV off, or about 100% of their mean size). On those molecules ωB97M-V (7%) and CCSD(T) (5%) met our marks. The highest step of one atom's removal didn't predict the measured activation energies of eight whole etches of Si and SiO₂, and missed our mark. Three of those, all by halogens or their atoms, had a stage for which no path to a stable product was found, and the other five were off by 0.8 eV on average (about 80%). RPBE has no dispersion term, so can put a state that dispersion binds, as it does a large adsorbed molecule, far too high. The methods' agreement is therefore also counted without it. A value “on a cluster” is a hybrid's on the slab, corrected to the named method on a cluster that is cut from it, and so isn't independent of that hybrid's."], "members": [{"member": "0, (*O)₂SiF₂, bond to *O (a back bond)", "note": "Its own record lists a doubt. Its path starts with one bond already parted, for which no saddle was located.", "CCSD(T) on a cluster": -0.48, "HSE06-D3(BJ)": -0.52, "rev-vdW-DF2": -0.49, "RPBE": -0.17, "ωB97M-V": -0.48}, {"member": "1, (*O)SiF₃, bond to *O (a back bond)", "r²SCAN+rVV10": -0.53, "CCSD(T) on a cluster": -0.49, "HSE06-D3(BJ)": -0.5, "rev-vdW-DF2": -0.48, "RPBE": -0.22, "ωB97M-V": -0.48}]}, {"quantity": "the reaction energy, in eV", "methods_and_checks": ["Plane-wave PAW DFT on slabs in the DFT code, with no zero-point terms. A learned potential proposed the structures, r²SCAN+rVV10 converged them, and any other method is a single point on those. Where 17 saddles from the same search were set against experiments, mostly for small molecules on silicon and metals, r²SCAN+rVV10's energy from the gas was off by 0.38 eV on average (70% of their mean size), and too low in 16. Against seven measured activation energies of eliminations from silanes, halodisilanes and germanes in the gas, r²SCAN+rVV10 with zero-point terms was off by 0.18 eV on average (8%), and missed our mark on the changes between like reactions (0.28 eV off, or about 100% of their mean size). On those molecules ωB97M-V (7%) and CCSD(T) (5%) met our marks. The highest step of one atom's removal didn't predict the measured activation energies of eight whole etches of Si and SiO₂, and missed our mark. Three of those, all by halogens or their atoms, had a stage for which no path to a stable product was found, and the other five were off by 0.8 eV on average (about 80%). RPBE has no dispersion term, so can put a state that dispersion binds, as it does a large adsorbed molecule, far too high. The methods' agreement is therefore also counted without it. A value “on a cluster” is a hybrid's on the slab, corrected to the named method on a cluster that is cut from it, and so isn't independent of that hybrid's."], "members": [{"member": "0, (*O)₂SiF₂, bond to *O (a back bond)", "note": "Its own record lists a doubt. It's to the lowest product found, which is at another bond or site than the path. The path's own is +0.66 eV in r²SCAN+rVV10.", "r²SCAN+rVV10": 0.14, "CCSD(T) on a cluster": 0.27, "HSE06-D3(BJ)": 0.21, "rev-vdW-DF2": 0.25, "RPBE": 0.7, "ωB97M-V": 0.18}, {"member": "1, (*O)SiF₃, bond to *O (a back bond)", "r²SCAN+rVV10": 0.34, "CCSD(T) on a cluster": 0.38, "HSE06-D3(BJ)": 0.25, "rev-vdW-DF2": 0.14, "RPBE": -0.62, "ωB97M-V": 0.37}], "agreement": {"margin": 0.03, "all methods but CCSD(T) on a cluster and RPBE": {"on_each_member's_sign": {"agree": 2, "disagree": 0}, "on_each_pair's_order": {"agree": 0, "disagree": 1}}, "all methods": {"on_each_member's_sign": {"agree": 1, "disagree": 1}, "on_each_pair's_order": {"agree": 0, "disagree": 1}}, "HSE06-D3(BJ) against r²SCAN+rVV10": {"on_each_member's_sign": {"agree": 2, "disagree": 0}, "on_each_pair's_order": {"agree": 1, "disagree": 0}, "mean_difference": -0.01, "mean_absolute_difference_as_percent_of_the_mean_size": 33.3, "mean_absolute_difference_in_changes_between_members_as_percent_of_their_mean_size": 80.0}, "rev-vdW-DF2 against r²SCAN+rVV10": {"on_each_member's_sign": {"agree": 2, "disagree": 0}, "on_each_pair's_order": {"agree": 0, "disagree": 1}, "mean_difference": -0.045, "mean_absolute_difference_as_percent_of_the_mean_size": 64.6, "mean_absolute_difference_in_changes_between_members_as_percent_of_their_mean_size": 155.0}, "ωB97M-V against r²SCAN+rVV10": {"on_each_member's_sign": {"agree": 2, "disagree": 0}, "on_each_pair's_order": {"agree": 1, "disagree": 0}, "mean_difference": 0.035, "mean_absolute_difference_as_percent_of_the_mean_size": 14.6, "mean_absolute_difference_in_changes_between_members_as_percent_of_their_mean_size": 5.0}, "CCSD(T) on a cluster against r²SCAN+rVV10": {"on_each_member's_sign": {"agree": 2, "disagree": 0}, "on_each_pair's_order": {"agree": 1, "disagree": 0}, "mean_difference": 0.085, "mean_absolute_difference_as_percent_of_the_mean_size": 35.4, "mean_absolute_difference_in_changes_between_members_as_percent_of_their_mean_size": 45.0}, "RPBE against r²SCAN+rVV10": {"on_each_member's_sign": {"agree": 1, "disagree": 1}, "on_each_pair's_order": {"agree": 0, "disagree": 1}, "mean_difference": -0.2, "mean_absolute_difference_as_percent_of_the_mean_size": 316.7, "mean_absolute_difference_in_changes_between_members_as_percent_of_their_mean_size": 760.0}}}]}